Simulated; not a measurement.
{"formula": "Sb2OF8", "space_group": "C2/m", "property": "band gap under pressure", "method": {"name": "r²SCAN+rVV10, from cells of slightly less and more volume with the shape and atoms relaxed, at 0 K", "program": "dft", "known_error": "In our tests of r²SCAN on nine mostly stiff crystals without moments, the gap's dE/d ln V was on average 1.0 eV from the measured one and its dE/dP 7 meV per GPa, though a soft crystal's error per GPa can be many times that."}, "notes": ["Its molecules, chains or layers are only weakly bound to one another, so the modulus, and any slope per GPa, is rough.", "The slopes leave out spin–orbit coupling, which can change them.", "The remaining notes are on the crystal's structure and ground state.", "The gap of a halide in r²SCAN+rVV10 is typically 25 to 35% too narrow, by our tests."], "caution": "Some of these results are doubtful; see the notes after them.", "values": {"gap_slope_with_pressure_meV_per_GPa": -35.0, "gap_slope_with_log_volume_eV": 0.33, "least_direct_gap_slope_with_log_volume_eV": 0.32, "hydrostatic_bulk_modulus_GPa": 9.3}, "structure": {"cell": {"a": 10.249, "b": 6.409, "c": 5.73, "beta": 112.86}, "sites": [["Sb", "4i", 0.1839, 0, 0.0019], ["O", "2a", 0, 0, 0], ["F", "4i", 0.1328, 0, 0.6555], ["F", "4i", 0.282, 0, 0.3493], ["F", "8j", 0.1462, 0.3149, 0.998]], "relaxed_in": "r²SCAN+rVV10", "starting_structure": "a calculated one from the Alexandria database"}, "ground_state": {"method": "r²SCAN+rVV10", "program": "dft", "energy_above_hull_meV_per_atom": 77, "band_gap_eV": 3.09, "band_gap_with_spin_orbit_eV": 3.09, "magnetic_order": "none"}, "notes_on_the_results": {"notes": ["With 2% less and more volume (steps of 0.02 in ln V), and the shape and atoms relaxed, the pressure changes by +0.20 and −0.18 GPa, which is a bulk modulus of 9.3 GPa. Each 1% of volume changes a by −0.01%, b by 0.06% and c by 0.75%, and the angles too.", "The r²SCAN+rVV10 gap changes by −7 meV when squeezed and by +6 meV when stretched, so dE/d ln V is 0.33 eV and dE/dP is −35.0 meV per GPa.", "The gap stays direct, so the least direct gap has nearly the same slope.", "In this method a strain lowers the structure's energy, so it is mechanically unstable, and these results are for it with its symmetry kept.", "A slope of under 1 eV in the volume is within the method's error, so even its sign is unsure.", "The remaining notes are on the crystal's structure and ground state.", "Another structure of this formula, one from the Materials Project in space group P2/c, whose strongest bonds, judged by their lengths, form chains, lies 18 meV per atom below the crystal."]}, "run_times": {"this_property": ["r²SCAN+rVV10 relaxation in a fixed cell, 7 runs (11 atoms, 216 k-points): from 12 s (1 step) to 23 s (5 steps) on 16 vCPUs (Intel Xeon), summing to 2.1 min.", "r²SCAN+rVV10 single point with band energies, 3 runs (11 atoms, 60 k-points, bands at 66 k-points): 8 to 10 s each on 16 vCPUs (Intel Xeon), summing to 27 s.", "Together these used 41 vCPU-minutes."]}}